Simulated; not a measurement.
{"formula": "Cs2RuO4", "space_group": "Pnma", "property": "band gap", "method": {"name": "HSE06, without phonons or spin–orbit coupling", "program": "dft", "known_error": "In our one test on a magnet of a 4d or 5d metal HSE06's gap was about 2 eV wider than the measured one, and in 44 magnetic insulators of 3d metals it missed by 0.7 eV on average."}, "notes": ["Whether the gap is direct is judged in the zone of the magnetic cell, which is twice as large as the crystal's primitive cell and folds its bands.", "Excitations within a partly filled d shell can absorb light far below this gap.", "An atomic sphere holds only a third to three quarters of a 4d or 5d ion's spin.", "The remaining notes are on the crystal's structure and ground state.", "r²SCAN can choose the wrong magnetic order, or give one to a crystal that really has none."], "caution": "The crystal's structure or ground state is in some doubt; see the notes after the results.", "structure": {"cell": {"a": 8.529, "b": 6.462, "c": 11.503}, "sites": [["Cs", "4c", 0.0105, 0.25, 0.2033], ["Cs", "4c", 0.3351, 0.25, 0.914], ["Ru", "4c", 0.2749, 0.25, 0.5787], ["O", "4c", 0.2029, 0.25, 0.4334], ["O", "4c", 0.4815, 0.25, 0.5826], ["O", "8d", 0.1986, 0.0261, 0.6477]], "relaxed_in": "r²SCAN", "starting_structure": "a calculated one from the Materials Project"}, "values": {"band_gap_eV": 2.7, "gap_type": "direct", "least_direct_gap_eV": 2.7, "sizes_of_the_largest_moments_within_atomic_spheres_μB": {"Ru": 0.82, "O": 0.18}}, "ground_state": {"method": "r²SCAN", "program": "dft", "energy_above_hull_meV_per_atom": 0, "band_gap_eV": 1.38, "magnetic_order": "antiferromagnetic"}, "notes_on_the_results": {"notes": ["The remaining notes are on the crystal's structure and ground state.", "The ground state leaves out spin–orbit coupling, which is strong on Ru, and can change or remove the moments, and with them the order and any gap."]}, "run_times": {"this_property": ["HSE06 single point with band energies (56 atoms, 4 k-points, bands at 7 k-points, spin-polarised): 3.9 min on 32 vCPUs (AMD EPYC)."]}}